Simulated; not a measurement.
{"formula": "LaCuO3", "space_group": "Ama2", "property": "quasiparticle band gap", "method": {"name": "G₀W₀ from r²SCAN with the DFT code's correction for the incomplete basis and the self-energy's off-diagonal terms, without phonons or spin–orbit coupling, but for the values that name the coupling", "program": "The DFT code, with the basis correction and the off-diagonal terms from", "known_error": "In our tests on 40 compounds of Cu, G₀W₀ from r²SCAN with the basis correction and the self-energy's diagonal alone missed 26 measured band gaps by 0.3 eV on average (by 14% in the median) and by 0.8 at worst, and was too wide in 6 and too narrow in 20. It lay from 0.19 eV below to 0.78 eV above the 14 measured optical gaps, which excitons can lower, and differed from them by 7% in the median. Spin–orbit coupling was included in those tests."}, "notes": ["For the gap with spin–orbit coupling, each band edge is moved as the coupling moves it in r²SCAN.", "Excitons absorb light below this gap: by some tens of meV in a covalent semiconductor, by up to several tenths of an eV in an oxide, and by 1 to 4 eV where molecular ions or separate groups, such as NO₂⁻ or VO₄³⁻, hold them.", "Coordinates of k are in the reciprocal axes of the conventional cell."], "values": {"band_gap_eV": 2.18, "gap_type": "indirect", "valence_top_at": "zone-boundary point k = (0, 1, 0)", "conduction_bottom_at": "near k = (0.38, 0, 0)", "least_direct_gap_eV": 2.38, "least_direct_gap_at": "near k = (0.4, 0, 0)", "numerical_error_eV": 0.25, "quasiparticle_weight_at_valence_top": 0.69, "quasiparticle_weight_at_conduction_bottom": 0.69, "gap_between_the_same_states_in_r²SCAN_eV": 1.26, "gap_between_the_same_states_with_bare_exchange_eV": 9.8, "band_gap_with_spin_orbit_eV": 2.17, "least_direct_gap_with_spin_orbit_eV": 2.36}, "structure": {"cell": {"a": 5.423, "b": 12.742, "c": 4.024}, "sites": [["La", "4b", 0.25, 0.1642, 0], ["Cu", "4b", 0.25, 0.4239, 0.1439], ["O", "4a", 0, 0, 0.8568], ["O", "8c", 0.0178, 0.3345, 0.9909]], "relaxed_in": "r²SCAN", "starting_structure": "a calculated one from the Alexandria database"}, "ground_state": {"method": "r²SCAN", "program": "dft", "energy_above_hull_meV_per_atom": 23, "band_gap_eV": 1.25, "magnetic_order": "none"}, "notes_on_the_results": {"notes": ["On 96 k-points, with the screening and the empty bands cut off at 100 eV, G₀W₀'s gap is an unconverged 2.37 eV between the two states that form the edges with the basis correction, but before the bands mix. Extrapolating the mesh, from 48 and 96 points, changes that by 0.00 eV. The DFT code's own correction for the incomplete basis, taken from two further runs on that finer mesh, one without it and one with it and with the program's own choice of bands and screening cutoff, changes it by −0.21 eV. The self-energy's off-diagonal terms, which let the bands mix, are from one more run on that mesh, with more bands, and change the gap by +0.02 eV. An edge lies between the mesh's points, where the correction is interpolated. The numerical error is about ±0.25 eV, mostly from the basis. The basis's share of that error isn't measured for this crystal, but is taken as 40% of the correction, and at least 0.25 eV. That of the mixing is taken as 1% of the gap.", "r²SCAN can mix the empty f levels of La with the d levels, which the off-diagonal terms can undo.", "The weights Z, the gaps between the same states and any remark on the bands' order are for the states before they mix.", "The compact d and f levels of Cu and La converge very slowly with the basis in GW, so where they form a band edge, the gap rests on the DFT code's correction for that basis, and may be off by a few tenths of an eV.", "Spin–orbit coupling changes r²SCAN's gap by under 0.02 eV.", "The quasiparticle equation is linearised, but for the off-diagonal terms' effect, which is the difference between its roots with and without them. The weights Z are from the runs without the basis correction.", "The DFT code gives the quasiparticle levels and their correction for the basis, and our own scripts extrapolate them in k-points and interpolate them onto a denser mesh of k-points.", "The remaining notes are on the crystal's structure and ground state.", "The crystal lies 23 meV per atom above another structure of this formula, a measured one (COD 1551940) in space group R-3c."]}, "run_times": {"this_property": ["G₀W₀@r²SCAN quasiparticle energies with their ground state (10 atoms, 48 k-points, 364 bands, 100 eV screening cutoff): 3.7 min on 4 vCPUs (Intel Xeon).", "G₀W₀@r²SCAN quasiparticle energies with their ground state (10 atoms, 96 k-points, 364 bands, 100 eV screening cutoff): 2.1 min on 16 vCPUs (Intel Xeon).", "r²SCAN single point with band energies, 2 runs (10 atoms, 72 k-points): 12 s (bands at 27 k-points) and 14 s (bands at 4 k-points) on 4 vCPUs (Intel Xeon).", "G₀W₀@r²SCAN quasiparticle energies without the basis correction, with their ground state (10 atoms, 96 k-points, 364 bands, 100 eV screening cutoff): 3.0 min on 4 vCPUs (Intel Xeon).", "G₀W₀@r²SCAN quasiparticle energies with the basis correction, with their ground state (10 atoms, 96 k-points, 266 bands, 100 eV screening cutoff): 3.6 min on 4 vCPUs (Intel Xeon).", "G₀W₀@r²SCAN quasiparticle energies with the basis correction and off-diagonal terms, with their ground state (10 atoms, 96 k-points, 341 bands, 100 eV screening cutoff): 68 min on 4 vCPUs (Intel Xeon).", "r²SCAN+SOC single point with band energies (10 atoms, 72 k-points, with a search for the band edges over many further k-points): 13 s on 16 vCPUs (Intel Xeon).", "Together these used 5.8 vCPU-hours."]}}